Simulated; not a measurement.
{"formula": "Er2Au5F21", "space_group": "P-1", "property": "effective masses", "method": {"name": "r²SCAN without spin–orbit coupling or phonons, as the bare bands' conductivity masses, averaged over each edge's carriers at 300 K", "program": "Our DFT code and BoltzTraP2 26.3.1"}, "notes": ["A carrier's mass is the harmonic mean over directions.", "The distance to the next band is the least at one k-point, among the states within 0.1 eV of the edge.", "A density-of-states mass gives the effective density of states at 300 K, and can lie under the conductivity mass where a band isn't parabolic.", "Spin–orbit coupling on its heavy atoms can change the masses markedly.", "Real 4f levels, which are left out, can lie within the gap, and then take the place of a band edge.", "Values are capped at 50 mₑ. A heavier mass is only rough, and the interpolation's noise can make it far too light.", "Coordinates of k are in the reciprocal axes of the conventional cell.", "The remaining notes are on the crystal's structure and ground state.", "Er is calculated as trivalent, with its 4f electrons held in the core, so their moment and levels are left out. Its PAW file is pslibrary's, regenerated with an added f projector that was set by agreement with VASP.", "The gap in r²SCAN is usually too narrow, but the 4f levels that are left out, above all Pr's and Tb's, can really lie inside a wide gap, and make the real one narrower still.", "With spin–orbit coupling a gap in r²SCAN is usually too narrow, so it needn't be nearer the real one than the gap without.", "The ground state's values with spin–orbit coupling are our DFT code's without it, plus the changes that VASP finds in r²SCAN, since our DFT code can't add it with our PAW files that hold 4f electrons in the core."], "caution": "Some of these results are doubtful; see the notes after them.", "structure": {"cell": {"a": 7.8, "b": 8.969, "c": 11.773, "alpha": 89.11, "beta": 87.16, "gamma": 87.37}, "sites": [["Er", "2i", 0.1641, 0.183, 0.9969], ["Er", "2i", 0.1763, 0.3134, 0.4948], ["Au", "2i", 0.058, 0.507, 0.7881], ["Au", "2i", 0.0609, 0.9808, 0.7004], ["Au", "2i", 0.3167, 0.7199, 0.4049], ["Au", "2i", 0.3369, 0.7769, 0.0938], ["Au", "2i", 0.477, 0.7485, 0.7607], ["F", "1a", 0, 0, 0], ["F", "1g", 0, 0.5, 0.5], ["F", "2i", 0.0047, 0.1449, 0.4214], ["F", "2i", 0.0711, 0.3967, 0.0876], ["F", "2i", 0.082, 0.1237, 0.1878], ["F", "2i", 0.0735, 0.7235, 0.3747], ["F", "2i", 0.0954, 0.3861, 0.3106], ["F", "2i", 0.0984, 0.7322, 0.0727], ["F", "2i", 0.1443, 0.1111, 0.812], ["F", "2i", 0.201, 0.4135, 0.6679], ["F", "2i", 0.2052, 0.3965, 0.8904], ["F", "2i", 0.2041, 0.0859, 0.5903], ["F", "2i", 0.29, 0.7154, 0.8672], ["F", "2i", 0.3194, 0.7411, 0.6427], ["F", "2i", 0.3242, 0.9705, 0.0156], ["F", "2i", 0.3355, 0.5063, 0.4446], ["F", "2i", 0.3068, 0.9232, 0.3578], ["F", "2i", 0.3417, 0.2111, 0.3539], ["F", "2i", 0.3577, 0.5914, 0.1745], ["F", "2i", 0.3728, 0.2448, 0.1109], ["F", "2i", 0.4262, 0.1843, 0.8837], ["F", "2i", 0.4428, 0.2687, 0.5647]], "relaxed_in": "r²SCAN", "starting_structure": "a measured one from the Crystallography Open Database"}, "values": {"electron_mass_mₑ": "over 50", "electron_masses_by_direction_mₑ": {"at 14° from c": "over 50", "at 17° from [110]": "over 50", "at 7° from [1−10]": "over 50"}, "electron_density_of_states_mass_mₑ": 13, "effective_density_of_conduction_states_at_300_K_per_cm3": 1.2e+21, "conduction_bottom_at": "Γ", "distance_to_the_next_conduction_band_eV": 0.12, "hole_mass_mₑ": 31, "hole_masses_by_direction_mₑ": {"at 9° from a": 25, "at 15° from [01−1]": 28, "at 13° from [011]": 46}, "hole_density_of_states_mass_mₑ": 17, "effective_density_of_valence_states_at_300_K_per_cm3": 1.7e+21, "valence_top_at": "near k = (0.17, −0.27, 0.09)", "distance_to_the_next_valence_band_eV": 0.0}, "ground_state": {"method": "r²SCAN", "program": "our DFT code", "energy_above_hull_meV_per_atom": 0, "magnetic_order_without_4f_moments": "none"}, "notes_on_the_results": {"notes": ["The conduction band comes within 0.02 eV of its bottom at a point near k = (0.17, −0.27, 0.09) too.", "Electrons, whose edge lies at Γ: 54 mₑ at 14° from c, 96 at 17° from [110] and 540 at 7° from [1−10], with a harmonic mean of 97. Their band comes within 0.02 eV of that edge at a point near k = (0.17, −0.27, 0.09), where the gap counts as direct. Their density-of-states mass, with all bands and valleys, is 13.0 mₑ. At the edge's own wavevector, the next band lies 0.16 eV higher. Among the states within 0.1 eV of the edge, that vertical distance falls to about 0.12 eV.", "The remaining notes are on the crystal's structure and ground state.", "The ground state's band edges weren't searched for again with spin–orbit coupling, so its gap with that may be too wide."], "on_the_method": {"known_error": "We have no test on bands as narrow as its electrons' and holes', whose masses depend strongly on the functional, and whose real carriers often hop as small polarons."}}, "run_times": {"this_property": ["Our DFT code, r²SCAN single point with band energies, 7 runs (56 atoms, 12 k-points): from 17 s (bands at 1 k-point) to 2.6 min (bands at 160 k-points) on 16 vCPUs (AMD EPYC), summing to 11 min.", "BoltzTraP2, band interpolation and Boltzmann transport (56 atoms, 22 bands, 168 irreducible k-points): 6 s on 4 vCPUs (AMD EPYC).", "Together these used 3.0 vCPU-hours."]}}